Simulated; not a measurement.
{"formula": "Zr3RhPt2Al3", "space_group": "P-62m", "property": "plasma frequency and Fermi velocity", "method": {"name": "r²SCAN", "program": "The DFT code and BoltzTraP2 26.3.1", "known_error": "In our tests on 28 metals, its plasma frequencies missed the measured ones by 13% in the median and were mostly too high, most of all in the magnets Fe and FeSn, at 1.7 and 2.6 times the measured."}, "notes": ["BoltzTraP2 interpolated the bands from 140 irreducible k-points. The sums over the Fermi surface are at 300 K, without spin–orbit coupling. The plasma frequency is Drude's, unscreened. All electrons are taken to have one mean free path λ, which isn't calculated. Correlations that make electrons heavier are left out."], "values": {"plasma_frequency_eV": 3.59, "rms_fermi_velocity_1e5_m_per_s": 4.28, "resistivity_times_mean_free_path_1e-16_ohm_m2": 17.3, "lowest_plasma_frequency_eV": 1.87, "highest_plasma_frequency_eV": 5.63, "resistivity_times_mean_free_path_along_best_axis_1e-16_ohm_m2": 7.42, "resistivity_times_mean_free_path_along_worst_axis_1e-16_ohm_m2": 52.2}, "structure": {"cell": {"a": 7.042, "c": 3.685}, "sites": [["Zr", "3f", 0.4061, 0, 0], ["Rh", "1a", 0, 0, 0], ["Pt", "2d", "1/3", "2/3", 0.5], ["Al", "3g", 0.7501, 0, 0.5]], "relaxed_in": "r²SCAN", "starting_structure": "a calculated one from the Open Quantum Materials Database"}, "ground_state": {"method": "r²SCAN", "program": "dft", "energy_above_hull_meV_per_atom": 0, "magnetic_order": "none"}, "notes_on_the_results": {"notes": ["The plasma frequency is 1.87 eV in the ab plane and 5.63 along c, with a root mean square of 3.59. On their own k-mesh, these sums have 0.48 states per eV and atom at the Fermi level.", "The resistivity times λ is 52.2 × 10⁻¹⁶ Ω m² in the ab plane and 7.42 along c, with a harmonic mean of 17.3."]}, "run_times": {"this_property": ["r²SCAN single point with band energies (9 atoms, 396 k-points, bands at 56 k-points): 17 s on 4 vCPUs (AMD EPYC).", "r²SCAN single point with band energies, 2 runs (9 atoms, 396 k-points): 12 s (bands at 140 k-points) and 15 s (bands at 320 k-points) on 16 vCPUs (AMD EPYC).", "BoltzTraP2, band interpolation and Boltzmann transport, 2 runs (9 atoms, 6 bands): 4 s (56 irreducible k-points) and 4 s (140 irreducible k-points) on 4 vCPUs (AMD EPYC).", "Together these used 8.9 vCPU-minutes."]}}